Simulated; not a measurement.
{"formula": "Sr4Zr3TiO12", "space_group": "P-1", "property": "point defect", "of": {"defect": "Al on Zr's site", "site": ["Zr", "1b", 0, 0, 0.5]}, "method": {"name": "r²SCAN supercell at one k-point, searched from several starting structures in PBEsol, relaxed in VASP, given its energies by single points in our DFT code, corrected for its size, and set against HSE06's band edges", "program": "VASP 6.6.1 for the supercells' structures, with our DFT code for their energies, our DFT code for the band edges and the permittivity, and pydefect 0.10.1 for the correction", "known_error": "Twenty-four acceptors' levels were 0.26 eV from measured ones on average, and mostly too deep, and localised holes were up to 0.8 eV too deep; formation energies were 0.5 eV off for Schottky and Frenkel pairs, nearly all in halides, and a like calculation of neutral oxygen vacancies was 0.8 eV off. All those tests but the oxygen vacancies' had VASP's energies for the supercells, and not our DFT code's. The cells weren't relaxed again in our DFT code, which would usually change the energies only slightly. A capture's relaxation and emission peak are more sensitive to that."}, "notes": ["The remaining notes are on the crystal's structure and ground state.", "In a wide-gap oxide of Ti, V, Nb, Ta, Mo or W, the gap in r²SCAN is typically 0 to 15% below the measured edge of absorption, by our tests."], "caution": "Some of these results are doubtful; see the notes after them.", "values": {"host_band_gap_eV": 4.24, "stable_charges": [1, 0, -1], "further_charges_may_be_stable": true, "transition_levels": [{"charges": "+1/0", "above_valence_band_eV": null, "below_conduction_band_eV": null}, {"charges": "0/-1", "above_valence_band_eV": 1.01, "below_conduction_band_eV": 3.22, "kind": "hole localised at the defect"}], "formation_energy_with_fermi_level_at_valence_band_top_eV": {"+1": null, "0": 1.37, "-1": 2.38}, "formation_energy_with_fermi_level_in_mid_gap_eV": 0.27, "growth_for_these_energies": {"favours_the_defect": "most", "chemical_potentials_from_elements_at_0_K_eV": {"Al": -6.88, "Zr": -9.55}, "in_equilibrium_with": ["the phases into which the crystal would decompose, in its place", "O₂ gas at 1000 K and 1 bar", "solid SrTiO₃ from the Materials Project", "solid SrZrO₃ from the Materials Project", "solid Sr₃Al₄O₉ (structure by analogy)", "solid Sr₄Ti₃O₁₀ from the Materials Project"]}, "unpaired_electrons": {"+1": null, "0": 1, "-1": 0}, "capture_of_a_carrier": {"charge_before": 0, "captures": "electron", "zero_phonon_line_eV": 3.22, "relaxation_energy_eV": 1.23, "mean_phonon_energy_meV": 55, "huang_rhys_factor": 22.4, "classical_barrier_to_nonradiative_capture_eV": 0.81, "emission_peak_if_radiative_eV": 1.99, "emission_width_at_300_K_eV": 0.69}}, "structure": {"cell": {"a": 5.736, "b": 5.742, "c": 8.138, "alpha": 89.94, "beta": 89.97, "gamma": 89.94}, "sites": [["Sr", "2i", 0.0022, 0.4805, 0.7416], ["Sr", "2i", 0.4975, 0.9778, 0.7421], ["Zr", "1a", 0, 0, 0], ["Zr", "1b", 0, 0, 0.5], ["Zr", "1e", 0.5, 0.5, 0], ["Ti", "1h", 0.5, 0.5, 0.5], ["O", "2i", 0.0636, 0.9849, 0.2511], ["O", "2i", 0.2023, 0.7017, 0.9663], ["O", "2i", 0.2417, 0.7264, 0.5309], ["O", "2i", 0.2735, 0.241, 0.5287], ["O", "2i", 0.2985, 0.2022, 0.9694], ["O", "2i", 0.4424, 0.4916, 0.2592]], "relaxed_in": "r²SCAN", "starting_structure": "a calculated one from the Materials Project"}, "ground_state": {"method": "r²SCAN", "program": "our DFT code", "energy_above_hull_meV_per_atom": 14, "magnetic_order": "none"}, "notes_on_the_results": {"notes": ["Charges from +3 to −1 were calculated, in a supercell of 80 atoms whose images lie 11.5 Å apart. There, at one mean-value k-point, away from Γ, VASP relaxed 18 defect structures with PBEsol, and then, with r²SCAN, the best at each charge that the defect held. A relaxation stops, often at its first step in the second functional, once it is predicted to gain under 4 meV more in the first or 8 meV in the second, and that gain is counted. One that runs out of steps may have up to 50 meV left. The size correction (after Kumagai and Oba) uses a static permittivity of 65 to over 200 by axis. Of three sites it is on the one that is lowest at a charge of −1, by 0.01 and 0.28 eV in PBEsol. Its other charges were started only there, and on another site its levels may differ.", "Aligned by the mean electrostatic potential, HSE06's valence-band top lies 0.73 eV below r²SCAN's, and its conduction-band bottom 0.40 eV above r²SCAN's, whose gap is 3.11 eV with the supercell's settings. Unless it is said below, a deep level stays put while those edges move, so its depth changes by that edge's shift.", "The formation energies and levels are from single points in our DFT code with r²SCAN, at the same k-point, on the structures that VASP relaxed: the perfect cell's and the defect's at charges of +3, +2, +1, 0 and −1, and also as the trapped hole distorts it. The elements' energies are our DFT code's too, as the chemical potentials are. The structures, the spins, the orbitals that decide which states count and the relaxation that follows a capture are VASP's. So are r²SCAN's own gap and band edges above, and the energy by which the perfect crystal traps a carrier, which therefore compares only roughly with the energies here.", "The level (+1/0) isn't settled, since if the localised hole comes out too deep, it comes out too near the valence band. At the level (0/−1) the hole is localised on a single O (one with 1 Al, 4 Sr and 1 Ti neighbours). Its energy is taken from the orbital that it empties, in the distorted cell with that orbital filled, since r²SCAN would spread it out, and moves with the valence-band top from r²SCAN to HSE06.", "At a charge of −1, it has 6 O at 1.90 to 2.03 Å, where Zr had 6 O at 2.06 to 2.11 Å. At a charge of +1, it has 6 O at 1.80 to 2.12 Å, where Zr had 6 O at 2.06 to 2.11 Å, and lies 0.3 Å off the site, and one O atom has moved 0.8 Å off its site, and two O have formed a bond of 1.56 Å. At a charge of 0 the defect has the localised hole. 70% of its orbital is on one O, with 16% in all on two more O nearby. The first O's bond to Ti, of 1.97 Å, lengthens by 0.37 Å, its bond to Al, of 2.02 Å, shortens by 0.09 Å, and its 4 bonds to Sr, of 2.68 to 2.87 Å, lengthen by between 0.02 and 0.10 Å. The O moves 0.20 Å relative to those neighbours.", "These energies put the crystal 14 meV per atom above its competing phases of other formulas, which is within the functional's error, so it is taken as level with them, which narrows the chemical potentials' range or fixes them.", "At a charge of 0 the defect can capture an electron from the conduction-band bottom, which frees 3.22 eV. The atoms then move, by 2.7 amu^½ Å in mass-weighted distance, and give 1.23 eV to phonons, so the emission peaks at 1.99 eV. Of that relaxation, 0.41 eV is the correction for the cell's size, mostly for the ions' polarisation beyond it. The motion and its forces are only those within the cell. By the forces that set off that motion, the phonons' mean energy is 55 meV, and so the Huang–Rhys factor is 22. That makes the band 0.61 eV wide at half its height in the cold, and 0.69 eV at 300 K. The two states' parabolas cross 0.81 eV up, which is the classical barrier to capture without light. Any error in HSE06's gap passes into these energies. Stiff modes rule the phonons' mean energy, so the Huang–Rhys factor is a lower bound. The electron is taken from its band's edge, though by this method it first traps itself in this crystal, by 0.28 eV, which would lower the zero-phonon line by as much. In our tests in GaN, this method's emission peaks were 0.15 to 0.9 eV too low.", "A state at a charge of +2 isn't counted, since this method can't put a further, loosely held hole on the same footing as the trapped first one.", "By this method a hole also traps itself in the perfect crystal, by 0.68 eV, so no more than the rest of its depth binds it to the defect.", "O₂ is taken as no richer than at 1000 K and 1 bar, and all else is at 0 K. With the Fermi level less than 1.85 eV below the conduction-band bottom its energy is below zero, so it would form until it had pushed the Fermi level back.", "The charge 0 is stable by only 0.16 eV, which is within this method's error, so it may not be stable at all. This Al has no valence electron left to give once the defect's charge is −1, so at +1 the further holes are on the host's atoms. Only the nearest neighbours are listed, so longer bonds may be left out. In such a compound of Ti, HSE06's gap may be too wide as well as too narrow, and the levels' depths err with it. The edges' error also passes into the formation energies of charged states, and of those with a shallow or localised carrier.", "With two or more holes, this defect may have a lower structure than the search found, since two O atoms can then bond, and not every pair was tried. So the values that this is likeliest to change aren't given, and the others are for the structures that were found."]}, "run_times": {"this_property": ["Our DFT code, r²SCAN single point, 8 runs: from 22 s (20 atoms, 36 k-points) to 87 s (80 atoms, 1 k-point, spin-polarised) on 4 vCPUs (Intel Xeon), summing to 6.3 min.", "Our DFT code, HSE06 single point (20 atoms, 24 k-points): 62 s on 16 vCPUs (AMD EPYC).", "Our DFT code, r²SCAN single point with band energies, 2 runs (20 atoms, 64 k-points): 20 s (bands at 14 k-points) and 23 s (bands at 4 k-points) on 4 vCPUs (Intel Xeon).", "Our DFT code, r²SCAN DFPT Γ-point phonons, permittivity and Born charges with their ground state (20 atoms, 36 k-points, further k-points of its own for the field's response): 3.0 min on 4 vCPUs (Intel Xeon 6975P-C).", "Our DFT code, r²SCAN DFPT Γ-point phonons with their ground state (20 atoms, 150 k-points): 2.1 min on 16 vCPUs (AMD EPYC).", "pydefect, finite-size charge corrections, 25 runs: 2 to 4 s each on 4 vCPUs (AMD EPYC), summing to 65 s.", "Its runs, timed or not, include those on the perfect crystal, and any on an element, but not those behind its hull of competing phases."]}}